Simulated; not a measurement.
{"what": "Modifying a surface, as before an etch: added HCl, on bare amorphous HfO₂", "coverage": "18 HCl molecules in the cell, which is 15.1 per nm²", "series": "The coverage changes, through 1, 3, 6, 9, 12 and 18 in the cell.", "method": "Plane-wave PAW DFT in our DFT code, with a smooth cutoff centred on 570 eV, a Γ-centred 2×2 mesh, a dipole correction, and Gaussian smearing of 0.02 eV, extrapolated to zero. Slabs and gases were relaxed in r²SCAN+rVV10. RPBE, rev-vdW-DF2 and HSE06 are single points on the r²SCAN+rVV10 structures and lattice, and of those only rev-vdW-DF2 has dispersion. The cell keeps the untreated lattice, so a modified layer can be strained. Energies have no zero-point, thermal or spin–orbit terms, and none is a barrier. Each slab's energy had a search for lower electronic states, spin-polarised ones included (a lighter one in HSE06). Each gas is the lowest of a few shapes, in each functional's own lowest spin, which needn't be the measured ground state.", "starting_surface": "Hf₂₈H₆O₅₉, over 119.5 Å². The slab was cut from a glass that the learned potential PET-MAD-S 1.6 quenched from the melt, and that r²SCAN+rVV10 relaxed to zero stress. Its lower part is held, and carries three split water molecules. That potential placed the water, and annealed the slab, and r²SCAN+rVV10 then chose among several forms. This is one patch of 1.2 nm² of one glass, whose sites differ from each other and from other patches'.", "search": "Basin hopping with short anneals, on the learned potentials PET-MAD-XS and PET-MAD-S (1.6), which have no spin, tried 9,732 structures, with the added atoms on the surface, in its bonds and beneath it. From the lowest, 200 more were tried on another learned potential. The lowest structures at a neighbouring coverage (after a further search) and with other added elements were also tried here, first on a learned potential. The surface's own atoms could move, but none was added or lost. A structure didn't count if a molecule had come off (but for a hydride that hydrogen bonds hold), if two like added atoms had bonded, if one lay among the held atoms, or if it stood over 6 Å above the starting top. DFT calculated 20 of them and relaxed 17, with PET-MAD-S choosing the optimiser's steps. The lowest in this cell needn't be the real surface's form, nor one that it can reach.", "known_errors": "This surface's values haven't been checked against measurements. On elemental metals, r²SCAN+rVV10 overbound 14 measured adatoms by a mean 12% of their bonds (0.41 eV), and RPBE erred by 5%. Against nine measured enthalpies of reactions among main-group gases, the bare electronic energies were off by a mean 2% (0.16 eV) in r²SCAN+rVV10, 8% in RPBE, 5% in rev-vdW-DF2 and 2% in HSE06. Against four of tungsten's fluorides, which also lack spin–orbit coupling, r²SCAN+rVV10 overbound by a mean 7% (0.9 eV). Removal energies haven't been checked against measurements, and aren't etch rates. They can jump by several eV between coverages, with how well the hole heals. Of about 1,600 whose remaining atoms another calculation also reached, a fifth were over 10% lower with the rest in its lowest known form. RPBE's removal energies can be far below the others'. In one test each on Si, TiN and HfO₂, relaxing the slabs in RPBE at its own volume raised them by 1, 5 and 19% (up to 0.65 eV), which closed under a fifth of that difference. A second search, twice as hard and from another seed, ended over 0.05 eV a cell above or below the first in 3 of 78 plain overlayers, and in 33 of 76 rebuilt layers. Those 33 differed by a median 3% of the mean reaction energy (0.04 eV), and four by over 10%. On the same structures and one k-point, VASP differed from our DFT code by a mean 0.7% in both 173 reaction energies (0.01 eV) and 100 removal energies (0.03 eV). Lower structures can still have been missed. A rebuilt layer's shift of levels depends on the structure that its search ended in, which all the methods share. In 76 such layers a second search moved it by a mean 22% (0.24 eV) in r²SCAN+rVV10, and by up to 2 eV, with a change of sign. It moved 78 plain overlayers' shifts by a mean 4%, and seven of those by 0.05 to 0.5 eV.", "lowest_structure_in_r²SCAN+rVV10": "Back bonds broken in the cell: 15. Added atoms that lie beneath a neighbour, other than H on N, O or a halogen: 7. Atoms other than H, N, O, S and halogens that lie over 1.2 Å from the starting places that they best match: 3 Hf (up to 5.3 Å; 3 lifted by over 1.5 Å, and at most 5.0). Still whole: 1 of the 18 HCl. New bonds among the surface's own atoms: 1 Hf–O. Formed, and still on the surface: 3 H₂O (3 bonded to an atom of the surface) and 1 H₃O⁺.", "reaction_energies_eV (negative is downhill)": [{"reaction": "HCl(g) → HCl(surface, split or whole)", "mean_from_the_starting_surface": {"r²SCAN+rVV10": -1.02, "RPBE": -0.52, "rev-vdW-DF2": -0.9, "HSE06": -0.81}, "methods_on_its_sign": "they agree", "mean_from_12_to_18_in_the_cell": {"r²SCAN+rVV10": -0.56, "RPBE": -0.38, "rev-vdW-DF2": -0.53, "HSE06": -0.5}}], "taking_off_an_atom": {"about": "The energy to take one atom of the surface into the gas, alone or with ligands from within 5 Å. PET-MAD-S ranked up to 12 unlike atoms that have enough within that reach, mostly with only their own and the nearest others, and DFT relaxed what the easiest of those left behind. That had no further search, so each value is an upper bound on its reaction's energy in this cell. A lone atom was taken from a modified site. Bonds and moves are net changes, since a like atom can drop into the hole. Only these products were tried.", "from_this_surface": [{"leaves_as": "HfCl₄(g)", "its_unpaired_electrons_in_r²SCAN+rVV10": 0, "energy_eV": {"r²SCAN+rVV10": 1.64, "RPBE": -0.31, "rev-vdW-DF2": 1.33, "HSE06": 0.6}, "methods_on_the_sign": "they disagree, though the two with dispersion agree", "bonds_cut": {"Hf–Cl": 2}, "its_ligands": "It had 4 of its 4 ligands already.", "atoms_tried": 3, "largest_move_of_the_rest_Å": 2.95}, {"leaves_as": "H₂O(g)", "its_unpaired_electrons_in_r²SCAN+rVV10": 0, "energy_eV": {"r²SCAN+rVV10": 1.5, "RPBE": 0.82, "rev-vdW-DF2": 1.34, "HSE06": 1.24}, "methods_on_the_sign": "they agree", "bonds_cut": {"Hf–O": 1}, "its_ligands": "It had 2 of its 2 ligands already.", "atoms_tried": 2, "largest_move_of_the_rest_Å": 0.36}]}, "the_modified_layer": {"about": "All in r²SCAN+rVV10, as means over each group. For the surface's own atoms, two numbers are the values before and after the modification. Bonds are judged by distance. A back bond joins two of the starting surface's atoms, other than H and terminal groups, and counts as broken once it's 25% longer or another atom has gone into it. ICOHP (more negative for a stronger covalent bond, and not a bond energy) and the bond order ICOBI come from our DFT code's own, still provisional projection, and compare only between bonds of the same elements. Bader's charges are left out where their basins are in doubt. Löwdin's depend on the projection, and show only trends.", "added_atoms": [{"atoms": "9 Cl, bonded to 1 Hf", "height_over_those_Å": 1.52, "Bader_charge_e": -0.65, "Löwdin_charge_e": -0.32, "Cl–Hf": {"length_Å": 2.425, "range_Å": [2.31, 2.64], "ICOHP_eV": -4.93, "ICOBI": 0.83}}, {"atoms": "4 Cl, bonded to 1 Hf, with at least one of those over 0.6 Å above it", "height_over_those_Å": -1.38, "Bader_charge_e": -0.67, "Löwdin_charge_e": -0.34, "Cl–Hf": {"length_Å": 2.448, "range_Å": [2.39, 2.51], "ICOHP_eV": -4.6, "ICOBI": 0.75}}, {"atoms": "3 Cl, bonded to 2 Hf, with at least one of those over 0.6 Å above it", "height_over_those_Å": -0.35, "Bader_charge_e": -0.69, "Löwdin_charge_e": -0.33, "Cl–Hf": {"length_Å": 2.645, "range_Å": [2.52, 2.87], "ICOHP_eV": -2.98, "ICOBI": 0.46}}, {"atoms": "1 Cl, bonded to 2 Hf", "height_over_those_Å": 1.29, "Bader_charge_e": -0.7, "Löwdin_charge_e": -0.32, "Cl–Hf": {"length_Å": 2.687, "range_Å": [2.64, 2.73], "ICOHP_eV": -2.63, "ICOBI": 0.38}}, {"atoms": "1 Cl, bonded to 1 H", "height_over_those_Å": 0.77, "Bader_charge_e": -0.35, "Löwdin_charge_e": -0.15, "Cl–H": {"length_Å": 1.307, "ICOHP_eV": -7.49, "ICOBI": 0.84}}, {"atoms": "17 H, bonded to 1 O", "height_over_those_Å": 0.29, "Bader_charge_e": 0.63, "Löwdin_charge_e": 0.4, "H–O": {"length_Å": 0.983, "range_Å": [0.97, 1.03], "ICOHP_eV": -8.89, "ICOBI": 0.71}}, {"atoms": "1 H, bonded to 1 Cl", "height_over_those_Å": -0.77, "Bader_charge_e": 0.36, "Löwdin_charge_e": 0.25, "H–Cl": {"length_Å": 1.307, "ICOHP_eV": -7.49, "ICOBI": 0.84}}], "lowest_and_highest_added_atom_over_the_starting_top_Å": [-2.9, 5.24], "mean_distance_to_the_nearest_like_added_atom_Å": {"H": 2.06, "Cl": 3.39}, "the_surface's_atoms": [{"atoms": "5 Hf, bonded to 1 Cl of the added atoms", "rise_Å": 0.08, "Bader_charge_e": [2.66, 2.7], "change_of_Löwdin_charge_e": -0.04, "back_bonds_an_atom": {"before": 5.6, "kept": 5.2, "broken": 0.4, "new": {"O": 0.2}}, "kept_back_bonds": {"to": "O", "length_Å": [2.073, 2.104], "ICOHP_eV": [-5.26, -4.85], "ICOBI": [0.653, 0.586]}}, {"atoms": "2 lifted Hf, bonded to 5 Cl of the added atoms", "rise_Å": 3.63, "Bader_charge_e": [2.66, 2.55], "change_of_Löwdin_charge_e": -0.29, "back_bonds_an_atom": {"before": 5.5, "kept": 1.5, "broken": 4.0}, "kept_back_bonds": {"to": "O", "length_Å": [2.071, 2.138], "ICOHP_eV": [-5.64, -4.28], "ICOBI": [0.738, 0.537]}}, {"atoms": "1 lifted Hf, bonded to 6 Cl of the added atoms", "rise_Å": 5.03, "Bader_charge_e": [2.67, 2.48], "change_of_Löwdin_charge_e": -0.45, "back_bonds_an_atom": {"before": 5.0, "kept": 0.0, "broken": 5.0}}, {"atoms": "7 O, bonded to 1 H of the added atoms", "rise_Å": 0.02, "Bader_charge_e": [-1.33, -1.32], "change_of_Löwdin_charge_e": 0.0, "back_bonds_an_atom": {"before": 3.0, "kept": 2.1, "broken": 0.9}, "kept_back_bonds": {"to": "Hf", "length_Å": [2.123, 2.156], "ICOHP_eV": [-4.85, -4.23], "ICOBI": [0.599, 0.497]}}, {"atoms": "1 lifted O, bonded to 1 H of the added atoms", "rise_Å": 2.21, "Bader_charge_e": [-1.36, -1.29], "change_of_Löwdin_charge_e": 0.07, "back_bonds_an_atom": {"before": 3.0, "kept": 1.0, "broken": 2.0, "new": {"Hf": 1.0}}, "kept_back_bonds": {"to": "Hf", "length_Å": [2.258, 2.063], "ICOHP_eV": [-3.33, -5.1], "ICOBI": [0.396, 0.659]}}, {"atoms": "2 O, bonded to 2 H of the added atoms", "rise_Å": 0.39, "Bader_charge_e": [-1.28, -1.27], "change_of_Löwdin_charge_e": 0.06, "back_bonds_an_atom": {"before": 2.0, "kept": 1.0, "broken": 1.0}, "kept_back_bonds": {"to": "Hf", "length_Å": [1.94, 2.157], "ICOHP_eV": [-7.61, -4.25], "ICOBI": [1.051, 0.482]}}, {"atoms": "1 lifted O, bonded to 2 H of the added atoms", "rise_Å": 4.74, "Bader_charge_e": [-1.3, -1.26], "change_of_Löwdin_charge_e": 0.09, "back_bonds_an_atom": {"before": 2.0, "kept": 1.0, "broken": 1.0}, "kept_back_bonds": {"to": "Hf", "length_Å": [1.97, 2.181], "ICOHP_eV": [-6.98, -3.78], "ICOBI": [0.946, 0.441]}}, {"atoms": "1 lifted O, bonded to 3 H of the added atoms", "rise_Å": 6.28, "Bader_charge_e": [-1.37, -1.2], "change_of_Löwdin_charge_e": 0.26, "back_bonds_an_atom": {"before": 3.0, "kept": 0.0, "broken": 3.0}}], "broken_back_bonds_in_the_cell": 15, "held_by_hydrogen_bonds_alone": {"H₃O⁺": 1, "HCl": 1}}, "levels_eV": {"about": "The edges are the highest filled and lowest empty levels on the mesh, from the vacuum over the top face. The whole slab's are often states of its untreated back, so the upper half's take only levels with a third or more of their weight above about the starting slab's middle, and can jump by 1 eV or more as a level crosses that share. They are a thin slab's, which may be surface states, and aren't the bulk's ionisation energy or electron affinity.", "edges": {"r²SCAN+rVV10": {"before": {"whole_slab": [-7.07, -2.8], "upper_half": [-7.07, -2.8]}, "after": {"whole_slab": [-7.97, -3.79], "upper_half": [-7.97, -3.79]}}, "HSE06": {"before": {"whole_slab": [-7.76, -2.43], "upper_half": [-7.76, -2.43]}, "after": {"whole_slab": [-8.57, -3.43], "upper_half": [-8.57, -3.43]}}}, "rise_of_the_vacuum_level_over_the_held_atoms'_potential": {"r²SCAN+rVV10": 1.09, "RPBE": 1.13, "rev-vdW-DF2": 0.98, "HSE06": 1.15}}, "other_structures": {"others_that_r²SCAN+rVV10_relaxed_to_within_0.01_to_0.2_eV_a_cell": 4}, "structure": {"about": "Relaxed in r²SCAN+rVV10, in Cartesian Å, and without its 39 deepest atoms.", "cell": [[11.045, 0.0, 0.0], [-0.301, 10.819, 0.0], [0.0, 0.0, 31.0]], "added": ["Cl 6.36 4.04 18.38", "Cl 3.27 9.57 18.16", "H 4.82 0.35 17.98", "H 6.39 0.39 17.87", "H 5.21 6.88 17.61", "H 6.40 8.06 17.48", "H 6.81 6.51 17.40", "Cl 3.45 6.31 17.27", "Cl 0.29 7.84 17.26", "Cl 3.18 2.64 17.20", "Cl 7.47 9.74 17.04", "Cl 8.51 5.86 16.29", "Cl 7.78 1.91 15.98", "H 8.57 6.92 15.52", "Cl 1.62 10.31 15.20", "Cl 4.96 8.68 15.18", "Cl 5.30 4.47 15.00", "Cl 5.02 1.06 14.72", "Cl 2.01 7.05 14.21", "Cl 8.31 8.56 14.09", "H 6.76 5.23 13.75", "H 8.78 1.50 13.61", "H 2.62 10.04 13.55", "Cl 2.38 2.88 13.50", "H 8.22 4.78 13.24", "Cl 9.90 3.70 12.96", "H 4.06 10.11 12.87", "H 1.07 8.44 12.73", "H 1.32 5.25 12.62", "H 5.89 9.12 12.57", "Cl 5.24 7.06 12.15", "Cl 6.38 2.27 11.75", "H 4.55 3.14 11.36", "H 4.77 0.76 11.31", "H 3.53 7.62 10.91", "H 1.32 7.12 10.24"], "others": ["O 5.59 0.96 17.88", "O 6.18 7.15 17.83", "Hf 5.42 2.76 16.66", "Hf 2.35 8.28 16.32", "Hf 6.81 10.46 14.74", "O 8.28 0.69 13.41", "O 7.48 5.43 13.12", "O 6.10 10.07 12.72", "O 3.12 9.97 12.68", "O 0.80 8.91 11.92", "O 1.21 5.03 11.68", "O 9.53 6.79 11.62", "Hf 7.93 0.05 11.38", "O 9.59 10.49 11.31", "Hf 7.51 6.57 11.29", "Hf 1.85 3.07 11.20", "O 1.50 1.08 11.05", "O 7.92 8.67 10.89", "Hf 10.36 5.08 10.76", "O 3.80 3.26 10.76", "Hf 10.10 8.57 10.76", "Hf 2.18 10.11 10.74", "O 8.33 4.81 10.61", "O 4.32 0.34 10.57", "O 8.70 1.68 10.30", "O 2.99 8.11 10.26", "O -0.06 3.09 10.19", "Hf 10.66 1.04 9.96", "O 0.41 6.96 9.94", "O 0.41 9.84 9.69", "O 6.59 10.45 9.67", "Hf 7.47 3.24 9.55", "O 5.80 4.34 9.55", "O 6.80 6.87 9.41", "O 2.06 3.99 9.18", "O 9.38 8.09 8.79", "Hf 7.35 8.72 8.78", "Hf 4.01 3.98 8.76", "O 10.37 5.08 8.72", "Hf 5.19 0.31 8.65", "O 2.81 10.16 8.62", "O 4.16 6.14 8.37", "O 0.97 1.46 8.34", "O 9.93 0.16 8.25", "O 6.85 1.81 8.20", "Hf 3.39 7.98 8.18", "O 5.19 9.05 8.17", "O 4.28 2.08 8.06", "O 7.73 4.50 7.96", "Hf 0.52 3.44 7.92", "Hf -0.15 6.86 7.83", "Hf 0.73 10.25 7.70", "Hf 6.21 5.76 7.69", "O 1.47 8.17 7.66"]}, "run_times": ["r²SCAN+rVV10 relaxation of the starting surface in our DFT code, with other functionals' single points (93 atoms): 1,091 s on 16 vCPUs (AMD EPYC).", "r²SCAN+rVV10 relaxations of a gas in our DFT code, with other functionals' single points, 3 runs (2 to 5 atoms): 191 to 800 s each on 8 vCPUs (AMD EPYC).", "relaxations with the treatment undone, on the learned potential PET-MAD-S (1.6): 44 s on 16 vCPUs (AMD EPYC).", "HSE06 single points in our DFT code, from r²SCAN+rVV10's states (93 atoms): 49 s on one H200.", "basin hopping on the learned potentials PET-MAD-XS and PET-MAD-S (1.6), 5 runs (129 atoms): 2,931 to 8,364 s each on 16 vCPUs (AMD EPYC, Intel Xeon).", "random changes to structures, with no calculation: 8 s on 4 vCPUs (AMD EPYC).", "relaxations with a learned potential, and not DFT, 6 runs (129 atoms): 3 to 43 s each on one shared H100.", "r²SCAN+rVV10 relaxations of a coverage's candidates in our DFT code, with other functionals' single points (129 atoms): 10,795 s on 16 vCPUs (Intel Xeon Platinum 8488C).", "r²SCAN+rVV10 relaxations of the surfaces that products leave behind, in our DFT code, with other functionals' single points, 2 runs (124 to 126 atoms): 694 to 1,307 s each on 16 vCPUs (AMD EPYC).", "HSE06 single points in our DFT code, from r²SCAN+rVV10's states (129 atoms): 156 s on one H100."]}